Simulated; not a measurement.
{"formula": "C21H13CdNO4", "space_group": "P-1", "property": "surface energy and band edges", "of": {"face": "(1 0 0)", "termination": "H (out of C2H), with 2 C (out of C2H) at 0.29 Å and C2OH at 0.81 Å beneath it as cut"}, "method": {"name": "r²SCAN+rVV10 on a slab, with HSE06 for the band edges that are marked so", "program": "dft", "known_error": "In our tests on ten faces, ionisation energies were on average 0.4 eV off in HSE06 and 0.8 in r²SCAN, and up to 1.1 and 1.7 too low (MgO), and seven faces' affinities 0.3 and 0.4 eV off on average, and up to 0.9 and 1.2; the surface energy is untested."}, "notes": ["The band edges are the crystal's own, and leave out the face's states in the gap.", "The cut isn't flat, but goes round some atoms.", "The cut breaks 2.7 C–C (1.41 to 1.43 Å) and 1.8 Cd–O (2.54 Å) bonds per nm², for the two new faces together.", "The slab is bare and stoichiometric. A learned potential (PET-OMat) chose its cut and starting positions, from which r²SCAN+rVV10 relaxed it, with its middle held. A reconstruction may have been missed.", "The remaining notes are on the crystal's structure and ground state.", "The gap in r²SCAN+rVV10 is typically 20 to 30% too narrow, by our tests."], "caution": "Some of these results are doubtful; see the notes after them.", "values": {"surface_energy_J_per_m2": 0.85, "ionisation_energy_eV": 6.27, "electron_affinity_eV": 3.37, "ionisation_energy_hse06_eV": 6.58, "electron_affinity_hse06_eV": 3.04, "gap_at_face_eV": 1.98, "filled_surface_states_above_valence_top_eV": 0.14, "empty_surface_states_below_conduction_bottom_eV": 0.78, "tensile_surface_stress_averaged_over_directions_N_per_m": 0.2, "outer_atoms_move_out_from_slab_middle_A": {"H": 0.69}}, "structure": {"cell": {"a": 7.675, "b": 10.469, "c": 11.573, "alpha": 111.43, "beta": 94.89, "gamma": 106.32}, "sites": [["N", "2i", 0.1622, 0.3448, 0.1148], ["H", "2i", 0.0319, 0.327, 0.3797], ["H", "2i", 0.0654, 0.4766, 0.2534], ["H", "2i", 0.1093, 0.0973, 0.2994], ["H", "2i", 0.1701, 0.2544, 0.718], ["H", "2i", 0.209, 0.9236, 0.1279], ["H", "2i", 0.2861, 0.2551, 0.9052], ["H", "2i", 0.317, 0.8608, 0.9281], ["H", "2i", 0.3002, 0.7251, 0.7247], ["H", "2i", 0.3776, 0.1502, 0.5907], ["H", "2i", 0.3605, 0.0296, 0.8175], ["H", "2i", 0.3636, 0.7241, 0.517], ["H", "2i", 0.4176, 0.9618, 0.3989], ["H", "2i", 0.4781, 0.6183, 0.3228], ["Cd", "2i", 0.2576, 0.5198, 0.0392], ["C", "2i", 0.0509, 0.1654, 0.6512], ["C", "2i", 0.0786, 0.0581, 0.5446], ["C", "2i", 0.079, 0.2915, 0.2914], ["C", "2i", 0.0998, 0.3773, 0.221], ["C", "2i", 0.1224, 0.1662, 0.2476], ["C", "2i", 0.126, 0.8418, 0.33], ["C", "2i", 0.1586, 0.7267, 0.2201], ["C", "2i", 0.1841, 0.1254, 0.1325], ["C", "2i", 0.2039, 0.2193, 0.0676], ["C", "2i", 0.2263, 0.9959, 0.0793], ["C", "2i", 0.2584, 0.0627, 0.5225], ["C", "2i", 0.281, 0.9579, 0.4177], ["C", "2i", 0.2683, 0.1823, 0.9534], ["C", "2i", 0.2868, 0.9613, 0.9673], ["C", "2i", 0.309, 0.0559, 0.9047], ["C", "2i", 0.3678, 0.5508, 0.8345], ["C", "2i", 0.3615, 0.6497, 0.6665], ["C", "2i", 0.3968, 0.6489, 0.5522], ["C", "2i", 0.4067, 0.5516, 0.7113], ["C", "2i", 0.4778, 0.5499, 0.4777], ["C", "2i", 0.4853, 0.4542, 0.6403], ["O", "2i", 0.0245, 0.6323, 0.1317], ["O", "2i", 0.2824, 0.6302, 0.8955], ["O", "2i", 0.324, 0.7265, 0.2213], ["O", "2i", 0.4181, 0.4647, 0.8739]], "relaxed_in": "r²SCAN+rVV10", "starting_structure": "a measured one from the Crystallography Open Database", "slab": {"atoms": 240, "thickness_A": 21.6, "surface_cell": {"a": 10.47, "b": 11.57, "gamma": 111.4}}}, "ground_state": {"method": "r²SCAN+rVV10", "program": "dft", "energy_above_hull_meV_per_atom": 168, "magnetic_order": "none"}, "notes_on_the_results": {"notes": ["Relaxing moves C atoms by up to 1.0 Å, so the values are of a face that has rearranged, and may no longer end as it was cut.", "Another cut of this face, which the learned potential puts about as low or lower, wasn't calculated to the end or failed a check."]}, "run_times": {"this_property": ["The learned potential PET-OMat, first guess at the structure, which DFT may not use (80 atoms): 76 s on 4 vCPUs (AMD EPYC).", "The learned potential PET-OMat, screening and relaxations of candidate slabs, 8 runs: from 9 s (at most 128 atoms) to 13 min (at most 200 atoms, 7 faces) on 16 vCPUs, summing to 41 min.", "r²SCAN+rVV10 relaxation in a fixed cell, 4 runs (4 k-points, cell with vacuum): from 83 s (160 atoms, 15 steps) to 11 min (240 atoms, 27 steps) on 16 vCPUs, summing to 19 min.", "r²SCAN+rVV10 single point, 25 runs: from 10 s (80 atoms, 16 k-points) to 21 min (240 atoms, 30 k-points, cell with vacuum) on 16 vCPUs, summing to 2.2 h.", "r²SCAN+rVV10 single point with band energies, 4 runs: from 18 s (80 atoms, 12 k-points, bands at 1 k-point) to 3.1 min (240 atoms, 4 k-points, bands at 14 k-points, cell with vacuum) on 16 vCPUs (Intel Xeon), summing to 6.4 min.", "HSE06 single point with band energies (80 atoms, 12 k-points, bands at 3 k-points): 2.2 min on 32 vCPUs (Intel Xeon).", "HSE06 single point, 2 runs (160 atoms, 4 k-points, cell with vacuum): 2.9 to 5.5 min each on 16 vCPUs.", "Together these used 56 vCPU-hours.", "These runs were for 8 cuts of its faces together."]}}